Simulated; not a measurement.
{"formula": "In2Ge2O7", "space_group": "C2/m", "property": "point defect", "of": {"defect": "Ge vacancy"}, "method": {"name": "r²SCAN supercell at one k-point, searched from several starting structures in PBEsol, corrected for its size, and set against HSE06's band edges", "program": "VASP 6.6.1, with our DFT code for the band edges and the permittivity, and pydefect 0.10.1 for the correction", "known_error": "This sort of defect wasn't checked systematically, but donors' levels deeper than 0.1 eV were 0.4 eV from measured ones on average, and anion vacancies' 0.6 eV; formation energies were 0.5 eV off for Schottky and Frenkel pairs, nearly all in halides, and a like calculation of neutral oxygen vacancies was 0.8 eV off."}, "notes": ["Only the nearest neighbours are listed, so longer bonds may be left out.", "The remaining notes are on the crystal's structure and ground state.", "The gap in r²SCAN is typically 20 to 30% too narrow, by our tests."], "caution": "Some of these results are doubtful; see the notes after them.", "values": {"stable_charges": null, "transition_levels": null, "formation_energy_with_fermi_level_at_valence_band_top_eV": null, "formation_energy_with_fermi_level_in_mid_gap_eV": null}, "structure": {"cell": {"a": 6.701, "b": 8.823, "c": 4.944, "beta": 102.48}, "sites": [["In", "4g", 0, 0.3072, 0], ["Ge", "4i", 0.2338, 0, 0.407], ["O", "2c", 0, 0, 0.5], ["O", "4i", 0.4087, 0, 0.7269], ["O", "8j", 0.2399, 0.1654, 0.2116]], "relaxed_in": "r²SCAN", "starting_structure": "a measured one from the Crystallography Open Database"}, "ground_state": {"method": "r²SCAN", "program": "our DFT code", "energy_above_hull_meV_per_atom": 0, "magnetic_order": "none"}, "notes_on_the_results": {"notes": ["Charges from +4 to −4 were calculated, in a supercell of 66 atoms whose images lie 9.9 Å apart. There, at one mean-value k-point, away from Γ, VASP relaxed 66 defect structures with PBEsol, and then, with r²SCAN, the best at each charge that the defect held. A relaxation stops, often at its first step in the second functional, once it is predicted to gain under 4 meV more in the first or 8 meV in the second, and that gain is counted. One that runs out of steps may have up to 50 meV left. The size correction (after Kumagai and Oba) uses a static permittivity taken as 11 to 129 by axis. In our DFT code's perturbation theory with r²SCAN a polar vibration is too near zero in frequency to fix the permittivity, and that vibration is taken as real and very soft.", "The band edges are HSE06's, by our DFT code, 3.9 eV apart. Aligned by the mean electrostatic potential, HSE06's valence-band top lies 0.81 eV below r²SCAN's, and its conduction-band bottom 0.28 eV above r²SCAN's, whose gap is 2.77 eV with the supercell's settings. Unless it is said below, a deep level stays put while those edges move, so its depth changes by that edge's shift.", "The defect's levels aren't settled, since at a charge of −3 and −4 the whole cell rearranged. Started from the same rearrangement, the perfect supercell falls by 0.23 eV in PBEsol, so at the search's rough settings the crystal itself isn't stable.", "The study goes on without counting those runs of the defect, so none of the numbers below is settled. That leaves no calculated state at a charge of −3 and −4, though one there may be stable. It may lie far lower, so any formation energy below may be far too high, and any charge beyond those that were calculated is a guess. Started from the distortion around one of the defect's states, the perfect supercell falls by 0.26 eV in PBEsol, and each state's energy may hold a gain of that kind. As the Fermi level rises through the gap, the defect's charge goes from +4 to +3, then +2, then +1, then 0, then −2. (+4/+3) lies 0.33 eV above the valence-band top and 3.53 eV below the conduction-band bottom. (+3/+2) lies 1.67 eV above the valence-band top and 2.20 eV below the conduction-band bottom. (+2/+1) lies 2.50 eV above the valence-band top and 1.36 eV below the conduction-band bottom. (+1/0) lies 2.50 eV above the valence-band top and 1.36 eV below the conduction-band bottom. (0/−2) lies 2.77 eV above the valence-band top and 1.09 eV below the conduction-band bottom. It takes more than one electron at once (negative U), and there the charge −1 lies 0.95 eV higher.", "At a charge of −2, one O atom nearby moves 1.5 Å, and then has 1 O at 1.48 Å, while one other O atom moves 0.9 Å. At a charge of 0, one O atom nearby moves 1.6 Å, into the empty site, and then has 2 O at 1.44 Å. At a charge of +1, with one unpaired electron and 64% of the atoms' spin on two O, one O atom nearby moves 1.7 Å, into the empty site, and then has 2 O at 1.39 Å. At a charge of +2, one O atom nearby moves 1.7 Å, into the empty site, and then has 2 O at 1.43 Å, while one other O atom moves 1.1 Å towards the site, and 4 atoms have between them formed 3 O–O bonds of 1.43 Å. At a charge of +3, with one unpaired electron and 84% of the atoms' spin on three O, one O atom nearby moves 2.0 Å, into the empty site, and then has 1 O at 1.32 Å, while one other O atom moves 1.2 Å, and 4 atoms have between them formed 2 O–O bonds of 1.31 Å.", "Formation energy, not settled: 4.86 eV with the Fermi level in mid-gap (−1.00 eV at the valence-band top and 3.81 eV at the conduction-band bottom), under the conditions of growth that favour the defect most, with a chemical potential, counted from the element at 0 K, of −3.28 eV for Ge, in equilibrium with O₂ gas at 1000 K and 1 bar and solid In₂O₃ from the Materials Project. Under the conditions that favour it least, it costs 3.28 eV more. Where the energy is below zero, the defect would form until it had moved the Fermi level.", "At a charge of +3 the defect can capture an electron from the conduction-band bottom, which frees 2.20 eV. Its luminescence isn't settled, since its levels aren't, so these numbers are only for information. The atoms then move, by 4.0 amu^½ Å in mass-weighted distance, and give 1.90 eV to phonons, so the emission peaks at 0.30 eV. Of that relaxation, 0.62 eV is the correction for the cell's size, mostly for the ions' polarisation beyond it. The motion and its forces are only those within the cell. By the forces that set off that motion, the phonons' mean energy is 64 meV, and so the Huang–Rhys factor is 30. That makes the band 0.82 eV wide at half its height in the cold, and 0.89 eV at 300 K. The two states' parabolas cross 0.01 eV up, which is the classical barrier to capture without light. Any error in HSE06's gap passes into these energies.", "At a charge of +3, +2, 0, −1, −2, −3 and −4 at least one starting structure didn't settle, or rearranged the whole cell, and is left out. At a charge of −2 or above, the vacancy's holes can bond the anions around it in many ways. So further starting structures brought those anions together, or moved one towards the empty site. The most promising new structures, if any, were also relaxed in r²SCAN, and count where it finds them clearly lower. A still lower one isn't ruled out.", "These further numbers aren't settled. States at a charge of −3 and −4 aren't counted, since the whole cell rearranged. If they are counted, then by r²SCAN's own states, at +4, +3, +2, +1, 0, −1, −2, −3 and −4, (−2/−4) lies 0.87 eV below the conduction-band bottom, and the uncounted state at a charge of −3 misses being stable by 0.24 eV. A rearranged cell's energy may include the 0.23 eV that the perfect supercell gains too.", "Another form of this crystal is 4 meV per atom lower, so this one may be unstable to a distortion that this supercell can't hold."]}, "run_times": {"this_property": ["Our DFT code, r²SCAN single point (11 atoms, 75 k-points): 4 s on 4 vCPUs (AMD EPYC 9R45).", "Our DFT code, HSE06 single point with band energies (11 atoms, 75 k-points, bands at 2 k-points): 57 s on 16 vCPUs (AMD EPYC).", "Our DFT code, r²SCAN single point with band energies (11 atoms, 144 k-points, bands at 4 k-points): 8 s on 4 vCPUs (AMD EPYC).", "Our DFT code, r²SCAN DFPT Γ-point phonons, permittivity and Born charges with their ground state (11 atoms, 96 k-points, further k-points of its own for the field's response): 21 s on 16 vCPUs (AMD EPYC).", "pydefect, finite-size charge corrections, 67 runs: 2 to 4 s each on 4 vCPUs, summing to 3.0 min.", "Its runs, timed or not, include those on the perfect crystal, and any on an element, but not those behind its hull of competing phases."]}}